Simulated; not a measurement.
{"formula": "MoCoP2", "space_group": "P6_3/mmc", "property": "electric field gradients and quadrupole couplings", "method": {"name": "r²SCAN", "program": "dft", "known_error": "In our tests on 74 crystals, 83 quadrupole couplings of various elements lay typically 10% from the measured ones, and within 25% four times in five, though small ones can be far off."}, "notes": ["The gradients are for atoms at rest. Vzz is the tensor's principal value of largest size. A coupling is the size of eQVzz/h, for the isotope's tabulated quadrupole moment Q (Stone, IAEA, INDC(NDS)-0833, 2021)."], "caution": "Some of these results are doubtful; see the notes after them.", "structure": {"cell": {"a": 3.294, "c": 11.11}, "sites": [["Mo", "2b", 0, 0, 0.25], ["Co", "2a", 0, 0, 0], ["P", "4f", "1/3", "2/3", 0.1086]], "relaxed_in": "r²SCAN", "starting_structure": "a calculated one from the Materials Project"}, "values": {"sites": {"Mo": {"Vzz_1e21_V_per_m2": -5.08, "asymmetry": 0.0, "isotope": "95Mo", "quadrupole_coupling_size_MHz": 2.7, "highest_NQR_line_MHz": 0.811}, "Co": {"Vzz_1e21_V_per_m2": -0.21, "asymmetry": 0.0, "Vzz_axis": "along c", "isotope": "59Co", "quadrupole_coupling_size_MHz": 2.11, "highest_NQR_line_MHz": 0.452}, "P": {"Vzz_1e21_V_per_m2": 1.27, "asymmetry": 0.0}}}, "ground_state": {"method": "r²SCAN", "program": "dft", "energy_above_hull_meV_per_atom": 0, "magnetic_order": "none"}, "notes_on_the_results": {"notes": ["At Co, a coarser mesh of k-points changes the gradient by 9%.", "By Löwdin's projections, Co's d orbitals hold 8.02 electrons, and dxy + dx²−y² − (dxz + dyz)/2 − dz² is +0.10, with z along the axis of Vzz. These counts move charge from anions to cations, so they compare only between sites with like neighbours, and to about 0.03 electron. A positive imbalance makes Vzz more positive, but uneven p orbitals, which aren't counted, often outweigh it.", "At Mo and P, a coarser mesh of k-points may change the gradient by up to a quarter, or by 0.04 × 10²¹ V/m² where it is small.", "The remaining notes are on the crystal's structure and ground state.", "Learned potentials relaxed some other structures of this formula and put them higher, and DFT didn't calculate them, so one may still be lower."]}, "run_times": {"this_property": ["r²SCAN single point with electric field gradients (8 atoms, 5,000 k-points): 7 s on 16 vCPUs (AMD EPYC).", "r²SCAN single point with electric field gradients (8 atoms, 2,166 k-points): 11 s on 4 vCPUs (AMD EPYC).", "r²SCAN single point (8 atoms, 1,125 k-points): 7 s on 4 vCPUs (AMD EPYC).", "Together these used 3.1 vCPU-minutes."]}}